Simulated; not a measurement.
{"formula": "Sr2NiRhO6", "space_group": "P2_1/c", "property": "effective masses", "method": {"name": "r²SCAN+U without spin–orbit coupling or phonons, as the bare bands' conductivity masses, averaged over each edge's carriers at 300 K", "program": "The DFT code and BoltzTraP2 26.3.1"}, "notes": ["A carrier's mass is the harmonic mean over directions.", "The distance to the next band is the least at one k-point, among the states within 0.1 eV of the edge.", "The moments are held in their order, which a real crystal may have lost at 300 K. Another order, even of nearly the same energy, can halve or double a heavy mass.", "Values are capped at 50 mₑ. A heavier mass is only rough, and the interpolation's noise can make it far too light.", "These masses can depend strongly on the U, and with the same U two codes differed by a quarter in one of our tests. Real carriers in such a crystal may hop as small polarons, which are left out.", "The remaining notes are on the crystal's structure and ground state.", "r²SCAN+U can choose the wrong magnetic order, or give one to a crystal that really has none."], "caution": "Some of these results are doubtful; see the notes after them.", "structure": {"cell": {"a": 5.553, "b": 5.524, "c": 9.6, "beta": 125.27}, "sites": [["Sr", "4e", 0.2522, 0.0183, 0.7498], ["Ni", "2a", 0, 0, 0], ["Rh", "2d", 0.5, 0, 0.5], ["O", "4e", 0.2106, 0.0028, 0.2565], ["O", "4e", 0.2566, 0.7187, 0.0247], ["O", "4e", 0.3067, 0.2298, 0.0238]], "relaxed_in": "r²SCAN+U (U = 2.4 eV on Ni)", "starting_structure": "a calculated one from the Alexandria database"}, "values": {"electron_mass_mₑ": 3.4, "electron_masses_by_direction_mₑ": {"at 4° from a": 1.9, "at 4° from the normal to the ab plane": 2.9, "along b": "over 50"}, "electron_density_of_states_mass_mₑ": 8.3, "effective_density_of_conduction_states_at_300_K_per_cm3": 6e+20, "distance_to_the_next_conduction_band_of_its_spin_eV": 0.0, "hole_mass_mₑ": 3.9, "hole_masses_by_direction_mₑ": {"at 5° from the normal to the ab plane": 1.7, "at 5° from a": 8.4, "along b": 17}, "hole_density_of_states_mass_mₑ": 7.9, "effective_density_of_valence_states_at_300_K_per_cm3": 5.6e+20, "distance_to_the_next_valence_band_of_its_spin_eV": 0.0}, "ground_state": {"method": "r²SCAN+U", "program": "dft", "energy_above_hull_meV_per_atom": 0, "magnetic_order": "antiferromagnetic"}, "notes_on_the_results": {"notes": ["Electrons: 1.92 mₑ at 4° from a, 2.88 at 4° from the normal to the ab plane and 180 along b, with a harmonic mean of 3.44. Their density-of-states mass, with all bands and valleys, is 8.27 mₑ. At the edge's own wavevector, the next band of its spin lies 0.11 eV higher. Among the states within 0.1 eV of the edge, that vertical distance falls to zero.", "The gap of these bands, 0.61 eV, is well under HSE06's, 1.28, but HSE06 can overstate the gaps of such compounds, so either may be the nearer.", "The magnetic cell is twice as large as the crystal's primitive cell. That folds the bands, so the next band can be the same one, brought from another wavevector.", "The remaining notes are on the crystal's structure and ground state.", "In its magnetic order, a distortion shifts atoms by up to 0.02 Å, which is averaged out in the structure that is given.", "The crystal has moments on Rh, which has no U, and in our tests on such compounds the gap in r²SCAN+U was typically a third of HSE06's.", "The ground state leaves out spin–orbit coupling, which is strong on Rh, and can change or remove the moments, and with them the order and any gap."], "on_the_method": {"known_error": "We have no test on magnets or on bands as narrow as its electrons' and holes', whose masses depend strongly on the functional and the U, and whose real carriers often hop as small polarons."}}, "run_times": {"this_property": ["r²SCAN+U single point with band energies, 9 runs (40 atoms, 96 k-points, spin-polarised): from 92 s (bands at 2 k-points) to 6.2 min (bands at 262 k-points) on 16 vCPUs (AMD EPYC), summing to 37 min.", "BoltzTraP2, band interpolation and Boltzmann transport (40 atoms, 40 bands, 582 irreducible k-points): 36 s on 4 vCPUs (AMD EPYC).", "Together these used 9.8 vCPU-hours."]}}